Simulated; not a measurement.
{"formula": "Rb3Pr3P4S16", "space_group": "P-1", "property": "point defect", "of": {"defect": "S vacancy", "site": ["S", "2i", 0.2732, 0.0803, 0.7038]}, "method": {"name": "HSE06 supercell at one k-point, with the atoms held where r²SCAN+rVV10 left them after a search in PBEsol, and corrected for its size", "program": "VASP 6.6.1, with our DFT code for the band gap and the permittivities, and pydefect 0.10.1 for the correction", "known_error": "Seven anion vacancies' levels were 0.5 eV from measured ones on average."}, "notes": ["The remaining notes are on the crystal's structure and ground state.", "Pr is calculated as trivalent, with its 4f electrons held in the core, so their moment and levels are left out. Its PAW file is pslibrary's, regenerated with an added f projector that was set by agreement with VASP.", "The gap in r²SCAN+rVV10 is usually too narrow, but the 4f levels that are left out, above all Pr's and Tb's, can really lie inside a wide gap, and make the real one narrower still."], "caution": "Some of these results are doubtful; see the notes after them.", "structure": {"cell": {"a": 9.267, "b": 10.505, "c": 14.499, "alpha": 83.52, "beta": 87.93, "gamma": 80.34}, "sites": [["Rb", "2i", 0.1105, 0.1901, 0.2537], ["Rb", "2i", 0.231, 0.4207, 0.6492], ["Rb", "2i", 0.2934, 0.9181, 0.923], ["Pr", "2i", 0.2462, 0.4685, 0.9978], ["Pr", "2i", 0.2571, 0.7193, 0.2644], ["Pr", "2i", 0.2681, 0.9836, 0.5254], ["P", "2i", 0.0329, 0.2791, 0.9021], ["P", "2i", 0.0528, 0.7465, 0.489], ["P", "2i", 0.4944, 0.4281, 0.1848], ["P", "2i", 0.4928, 0.0647, 0.6853], ["S", "2i", 0.0011, 0.6839, 0.9612], ["S", "2i", 0.0589, 0.9133, 0.3959], ["S", "2i", 0.0581, 0.876, 0.1244], ["S", "2i", 0.0752, 0.5581, 0.1751], ["S", "2i", 0.1279, 0.5891, 0.4228], ["S", "2i", 0.1569, 0.2522, 0.4667], ["S", "2i", 0.1799, 0.747, 0.6011], ["S", "2i", 0.252, 0.2593, 0.883], ["S", "2i", 0.2732, 0.0803, 0.7038], ["S", "2i", 0.2862, 0.6311, 0.8281], ["S", "2i", 0.3957, 0.9414, 0.1949], ["S", "2i", 0.3943, 0.2885, 0.1389], ["S", "2i", 0.43, 0.4662, 0.314], ["S", "2i", 0.4436, 0.6016, 0.0959], ["S", "2i", 0.4476, 0.1016, 0.3789], ["S", "2i", 0.4511, 0.7852, 0.4058]], "relaxed_in": "r²SCAN+rVV10", "starting_structure": "a measured one from the Crystallography Open Database"}, "values": {"host_band_gap_eV": 3.27, "stable_charges": [2, 1, 0], "further_charges_may_be_stable": true, "transition_levels": [{"charges": "+2/+1", "above_valence_band_eV": 0.43, "below_conduction_band_eV": 2.84}, {"charges": "+1/0", "above_valence_band_eV": 0.85, "below_conduction_band_eV": 2.42}]}, "ground_state": {"method": "r²SCAN+rVV10", "program": "our DFT code", "energy_above_hull_meV_per_atom": 0, "magnetic_order_without_4f_moments": "none"}, "notes_on_the_results": {"notes": ["Charges from +2 to 0 were calculated, in a supercell of 104 atoms whose images lie 12.8 Å apart. There, at one mean-value k-point, away from Γ, VASP relaxed seven defect structures with PBEsol, and then, with r²SCAN+rVV10, the best at each charge that the defect held. A relaxation stops, often at its first step in the second functional, once it is predicted to gain under 4 meV more in the first or 8 meV in the second, and that gain is counted. One that runs out of steps may have up to 50 meV left. The size correction (after Kumagai and Oba) uses a static permittivity of 6.2 to 9.6 by axis. Of three sites it is on the one that is lowest at a charge of +2, by 0.07 and 0.58 eV in PBEsol. Its other charges were started only there, and on another site its levels may differ. Of the 16 sites that S has, only three were calculated.", "VASP then ran HSE06 on three of the defect's structures and on the perfect cell, with the atoms held. Those are the states that were stable in r²SCAN or might become so, and the hybrid hasn't tested any other charge. The valence-band top is the perfect cell's highest level, moved by r²SCAN's step from its k-point to the true top, and the gap of 3.3 eV is HSE06's by our DFT code. The 4f electrons of Pr are held in the core, so any band edge, level or trapping that they would bring is left out.", "As the Fermi level rises through the gap, the defect's charge goes from +2 to +1, then 0. (+2/+1) lies 0.43 eV above the valence-band top and 2.84 eV below the conduction-band bottom. (+1/0) lies 0.85 eV above the valence-band top and 2.42 eV below the conduction-band bottom. No negative state was found to be stable in the gap.", "Counting from the valence-band top, the study from r²SCAN+rVV10's energies, in the same gap, has (+2/+1) at 0.38 eV; (+1/0) at 0.87 eV.", "At a charge of +2, its nearest P (at first 2.02 Å away) moves about 0.5 Å outwards. At a charge of +1, with one unpaired electron and 93% of the atoms' spin on one P and three S, its nearest P (at first 2.02 Å away) moves about 0.1 Å outwards. At a charge of 0, its nearest P (at first 2.02 Å away) moves about 0.2 Å inwards.", "No run was made at a negative charge, since the search stops where PBEsol shows no level of the defect's own for more electrons, so such a state isn't ruled out.", "In the study in r²SCAN, the last hole at a charge of +2 is bound hardly more deeply, if at all, than one that traps itself in the perfect crystal, which gains 0.24 eV with its self-interaction avoided. So it may belong or pass to the host, and that charge may not be stable. HSE06 often makes so wide a gap too narrow, by a few tenths of an eV or, in the widest, by over 2 eV, so levels may lie further from one edge or both than is given, and one just inside the true gap may be missed."]}, "run_times": {"this_property": ["Our DFT code, r²SCAN single point, 2 runs (52 atoms): 21 s (8 k-points) and 33 s (32 k-points) on 16 vCPUs (Intel Xeon).", "Our DFT code, r²SCAN single point with band energies, 4 runs (52 atoms): from 17 s (18 k-points, bands at 4 k-points) to 90 s (8 k-points, bands at 41 k-points) on 16 vCPUs (Intel Xeon), summing to 3.5 min.", "Our DFT code, HSE06 single point with band energies (52 atoms, 4 k-points, bands at 3 k-points): 13 min on 32 vCPUs (Intel Xeon).", "Our DFT code, r²SCAN DFPT Γ-point phonons, permittivity and Born charges with their ground state (52 atoms, 12 k-points, 16-point k-mesh for the field's response in a reduced basis): 2.4 h on 16 vCPUs (AMD EPYC).", "pydefect, finite-size charge corrections, 10 runs: 2 s each on 4 vCPUs, summing to 20 s.", "Its runs, timed or not, include those on the perfect crystal, and the semilocal search for the defect's structures."]}}